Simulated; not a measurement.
{"formula": "MnAu6In2", "space_group": "P4_2/mnm", "property": "electric field gradients and quadrupole couplings", "method": {"name": "r²SCAN", "program": "dft", "known_error": "In our tests on 74 crystals, none a known magnet or with a U, 83 quadrupole couplings lay typically 10% from the measured ones, but small ones can be far off, and in four salts with nearly degenerate d orbitals Fe's Mössbauer splittings were mostly 1.6 to 3 times too large."}, "notes": ["The gradients are for atoms at rest. Vzz is the tensor's principal value of largest size. A coupling is the size of eQVzz/h, for the isotope's tabulated quadrupole moment Q (Stone, IAEA, INDC(NDS)-0833, 2021). A site's number counts its element's sites in the structure's order. The gradients are calculated with harder PAW data than usual, which can change the gradients at elements other than Au by about a tenth.", "Spin–orbit coupling is left out, which can move the gradients at and beside Au and In. In our tests it moved some heavy elements' by next to nothing, and Bi's in Bi₂Se₃ by over half.", "The remaining notes are on the crystal's structure and ground state.", "r²SCAN can give a metal moments that are too large, or that the real one lacks, and can choose the wrong order."], "caution": "Some of these results are doubtful; see the notes after them.", "structure": {"cell": {"a": 8.709, "c": 4.299}, "sites": [["Mn", "2a", 0, 0, 0], ["Au", "4f", 0.3539, 0.3539, 0], ["Au", "8i", 0.0117, 0.3276, 0], ["In", "4g", 0.3169, 0.6831, 0]], "relaxed_in": "r²SCAN", "starting_structure": "a calculated one from the Alexandria database"}, "values": {"sites": {"Mn": {"Vzz_1e21_V_per_m2": 1.94, "asymmetry": 0.81, "isotope": "55Mn", "quadrupole_coupling_size_MHz": 15.4, "highest_NQR_line_MHz": 4.22}, "In": {"Vzz_1e21_V_per_m2": null}}}, "ground_state": {"method": "r²SCAN", "program": "dft", "energy_above_hull_meV_per_atom": 66, "magnetic_order": "antiferromagnetic"}, "notes_on_the_results": {"notes": ["In 10²¹ V/m², Vzz comes out as −0.41 (asymmetry 0.65) at In. That isn't given as a value, since it changes much with the k-points.", "At Au1, a coarser mesh of k-points changes the gradient by 17%.", "At Au2, a coarser mesh of k-points changes the gradient by 17%.", "By Löwdin's projections, Au1's d orbitals hold 9.70 electrons, and dxy + dx²−y² − (dxz + dyz)/2 − dz² is 0.00, with z along the axis of Vzz; Au2's d orbitals hold 9.73 electrons, and dxy + dx²−y² − (dxz + dyz)/2 − dz² is +0.02, with z along the axis of Vzz. These counts move charge from anions to cations, so they compare only between sites with like neighbours, and to about 0.03 electron. A positive imbalance makes Vzz more positive, but uneven p orbitals, which aren't counted, often outweigh it.", "At Mn, a coarser mesh of k-points may change the gradient by up to a quarter, or by 0.04 × 10²¹ V/m² where it is small.", "The gradients are those of the magnetic state, whose order, uneven filling of the orbitals or slight distortion can give a site a gradient or an asymmetry that the structure's symmetry forbids. Where it makes a site's atoms differ, the largest is given. Vzz runs from +3.14 to +3.70 at Au1, from +4.49 to +4.63 at Au2, from +1.78 to +1.94 at Mn and from −0.41 to −0.31 at In. An NQR line leaves out the hyperfine field of that order, which would split it.", "Where the asymmetry is near 1, Vzz's sign and axis say little.", "The remaining notes are on the crystal's structure and ground state.", "In its magnetic order, a distortion strains the crystal by up to 1.0%, which is averaged out in the structure that is given."]}, "run_times": {"this_property": ["r²SCAN single point with electric field gradients, 2 runs (36 atoms, spin-polarised, 800 eV cutoff): 3.6 min (90 k-points) and 9.5 min (144 k-points) on 16 vCPUs (Intel Xeon).", "r²SCAN single point (36 atoms, 128 k-points, spin-polarised): 4.8 min on 16 vCPUs (Intel Xeon).", "Together these used 4.8 vCPU-hours."]}}